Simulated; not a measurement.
{"formula": "ZrVZn4", "space_group": "F-43m", "property": "relaxed structure and formation energy", "method": {"name": "r²SCAN", "program": "dft", "known_error": "On magnetic metals in our tests, it missed measured formation enthalpies by 0.08 eV per atom and volumes by 2% on average. Its competing phases and elements may have used any of our builds. Put on one zero, their energies agreed within 0.13 meV per atom in nine of ten, but about one magnetic run in fifty ended in another state."}, "notes": ["A learned potential took the relaxation's first steps, and DFT finished it. No distortion of lower symmetry was looked for, except any that an order of spins or orbitals brings, so the crystal may be unstable against one.", "In our tests the cohesive energies of 22 transition metals missed by 0.4 eV per atom on average, and a compound carries its elements' errors in proportion.", "The states at the Fermi level are averaged over about 0.1 eV.", "The formation energy is relative to ω-Zr (lower in r²SCAN than its usual form), bcc V and hcp Zn.", "Our list of phases has no other structure of this formula, so none was compared.", "r²SCAN can give a metal moments that are too large, or that the real one lacks, and can choose the wrong order."], "structure": {"cell": {"a": 7.161}, "sites": [["Zr", "4a", 0, 0, 0], ["V", "4c", 0.25, 0.25, 0.25], ["Zn", "16e", 0.6249, 0.6249, 0.6249]], "relaxed_in": "r²SCAN", "before_relaxation": {"source": "a calculated one from the Alexandria database", "space_group": "F-43m", "cell": {"a": 7.209}, "sites": [["Zr", "4a", 0, 0, 0], ["V", "4c", 0.25, 0.25, 0.25], ["Zn", "16e", 0.6246, 0.6246, 0.6246]]}}, "values": {"formation_energy_eV_per_atom": -0.259, "energy_above_hull_meV_per_atom": 0, "cohesive_energy_eV_per_atom": 2.97, "band_gap_eV": 0.0, "states_at_fermi_level_per_eV_per_atom": 0.36, "unenhanced_sommerfeld_coefficient_mJ_per_K2_per_mol_of_atoms": 0.84, "density_g_per_cm3": 7.3, "volume_Å3_per_atom": 15.3, "magnetic_order": "ferromagnetic", "kind_of_order_is_decided_in_this_method": true, "net_moment_μB_per_formula_unit": 2.81, "dimensions_of_bonding": 3, "is_polar": false, "nearest_neighbours_Å": {"Zn–Zn": 2.53, "V–Zn": 2.97, "Zr–Zn": 2.97}, "neighbours": {"Zr": "12 Zn at 2.97 Å and 4 V at 3.10 Å", "V": "12 Zn at 2.97 Å and 4 Zr at 3.10 Å", "Zn": "6 Zn at 2.53 Å, 3 V at 2.97 Å and 3 Zr at 2.97 Å [icosahedron]"}, "lowest_mixture_of_other_formulas": [{"formula": "V2Zn3", "space_group": "I4/mmm", "share_of_atoms": 0.417, "formation_energy_eV_per_atom": -0.134, "structure_is_from": "Alexandria"}, {"formula": "ZrZn3", "space_group": "P6_3/mmc", "share_of_atoms": 0.333, "formation_energy_eV_per_atom": -0.322, "structure_is_from": "the Materials Project"}, {"formula": "ZrZn2", "space_group": "Fd-3m", "share_of_atoms": 0.25, "formation_energy_eV_per_atom": -0.374, "structure_is_from": "the Materials Project"}], "energy_above_that_mixture_meV_per_atom": -3}, "notes_on_the_results": {"notes": ["The hull is built from a list of measured and predicted phases of these elements, in the same method. Most of those were relaxed by a learned potential and then loosely by DFT, which in a few left the potential's cell as it was. Where a further search of such a phase's structure and magnetic order ended lower and lowers the hull, that result counts."]}, "run_times": {"relaxation_and_ground_state": ["The learned potential PET-OMat, first guess at the structure, which DFT may not use (6 atoms): 9 s on 4 vCPUs (AMD EPYC).", "r²SCAN single point, 8 runs: from 7 s (6 atoms, 7×7×7 k-mesh, light settings) to 25 s (12 atoms, 256 k-points, spin-polarised, light settings) on 4 vCPUs (AMD EPYC), summing to 1.9 min.", "r²SCAN single point, 3 runs (spin-polarised): from 13 s (12 atoms, 512 k-points) to 19 s (24 atoms, 128 k-points, light settings) on 16 vCPUs (AMD EPYC), summing to 49 s.", "r²SCAN relaxation (6 atoms, 432 k-points, spin-polarised, 4 steps): 17 s on 4 vCPUs (AMD EPYC).", "r²SCAN relaxation (12 atoms, 242 k-points, spin-polarised, 5 steps): 14 s on 16 vCPUs (AMD EPYC).", "r²SCAN single point with band energies, 3 runs (6 atoms, 1,024 k-points, spin-polarised): from 18 s (bands at 11 k-points) to 23 s (bands at 96 k-points) on 4 vCPUs (AMD EPYC), summing to 62 s.", "Together these used 30 vCPU-minutes."]}}